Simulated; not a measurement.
{"formula": "BaAgRu2O8", "space_group": "C2/m", "property": "magnetic moments under pressure", "method": {"name": "r²SCAN, from cells of slightly less and more volume with the shape and atoms relaxed, at 0 K", "program": "dft", "known_error": "In our tests of r²SCAN on three strongly magnetic metals, the net moment's fall with pressure was within 12% of the measured one in two of them, but three times too small in YFe₂, and in 29 crystals whose d ln m/d ln V was 1 or more, another meta-GGA found no magnetic order in half, and typically differed by a factor of two in the rest."}, "notes": ["The remaining notes are on the crystal's structure and ground state.", "Without a U, r²SCAN can turn an insulating oxide or halide with moments into a metal.", "r²SCAN can give a metal moments that are too large, or that the real one lacks, and can choose the wrong order."], "caution": "Some of these results are doubtful; see the notes after them.", "values": {"log_moment_slope_with_log_volume": 0.11, "hydrostatic_bulk_modulus_GPa": 18.0}, "structure": {"cell": {"a": 8.327, "b": 6.044, "c": 8.076, "beta": 95.94}, "sites": [["Ag", "2a", 0, 0, 0], ["Ba", "2c", 0, 0, 0.5], ["Ru", "4i", 0.3987, 0, 0.2266], ["O", "4i", 0.2656, 0, 0.0459], ["O", "4i", 0.3106, 0, 0.4162], ["O", "8j", -0.0123, 0.2545, 0.7739]], "relaxed_in": "r²SCAN", "starting_structure": "a calculated one from the Alexandria database"}, "ground_state": {"method": "r²SCAN", "program": "dft", "energy_above_hull_meV_per_atom": 92, "magnetic_order": "ferromagnetic", "kind_of_order_is_decided_in_this_method": false}, "notes_on_the_results": {"notes": ["With 2% less and more volume (steps of 0.02 in ln V), and the shape and atoms relaxed, in the same magnetic order, the pressure changes by +0.38 and −0.34 GPa, which is a bulk modulus of 18.0 GPa. Each 1% of volume changes a by 0.76%, b by 0.00% and c by 0.21%, and the angles too.", "The integral of the spin density's size, which is 0.27 μB per atom, changes by −0.22% when squeezed and by +0.20% when stretched, so d ln m/d ln V is 0.11. The net moment doesn't change.", "Its elastic constants didn't settle whether the structure is mechanically stable, and these results are for it with its symmetry kept.", "The remaining notes are on the crystal's structure and ground state.", "The magnetic order is undecided, since the lowest states are too close to rank with confidence.", "The ground state leaves out spin–orbit coupling, which is strong on Ru, and can change or remove the moments, and with them the order and any gap."]}, "run_times": {"this_property": ["r²SCAN relaxation in a fixed cell, 7 runs (12 atoms, 432 k-points, spin-polarised): from 29 s (2 steps) to 76 s (5 steps) on 16 vCPUs (AMD EPYC), summing to 5.3 min."]}}